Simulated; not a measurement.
{"formula": "BaTaS3", "space_group": "P6_3/mmc", "property": "electric field gradients and quadrupole couplings", "method": {"name": "r²SCAN", "program": "dft", "known_error": "In our tests on 74 crystals, 83 quadrupole couplings of various elements lay typically 10% from the measured ones, and within 25% four times in five, though small ones can be far off."}, "notes": ["The gradients are for atoms at rest. Vzz is the tensor's principal value of largest size. A coupling is the size of eQVzz/h, for the isotope's tabulated quadrupole moment Q (Stone, IAEA, INDC(NDS)-0833, 2021).", "Spin–orbit coupling is left out, which can move the gradients at and beside Ta. In our tests it moved some heavy elements' by next to nothing, and Bi's in Bi₂Se₃ by over half."], "caution": "Some of these results are doubtful; see the notes after them.", "values": {"sites": {"Ba": {"Vzz_1e21_V_per_m2": 1.75, "asymmetry": 0.0, "isotope": "137Ba", "quadrupole_coupling_size_MHz": 9.98, "highest_NQR_line_MHz": 4.99}, "Ta": {"Vzz_1e21_V_per_m2": -30.9, "asymmetry": 0.0, "isotope": "181Ta", "quadrupole_coupling_size_MHz": 2371, "highest_NQR_line_MHz": 508}, "S": {"Vzz_1e21_V_per_m2": 0.91, "asymmetry": 0.6, "Vzz_axis": "at right angles to c", "isotope": "33S", "quadrupole_coupling_size_MHz": 1.52, "highest_NQR_line_MHz": 0.806}}}, "structure": {"cell": {"a": 6.924, "c": 5.7}, "sites": [["Ba", "2c", "1/3", "2/3", 0.25], ["Ta", "2a", 0, 0, 0], ["S", "6h", 0.8305, 0.661, 0.25]], "relaxed_in": "r²SCAN", "starting_structure": "a measured one from the Crystallography Open Database"}, "ground_state": {"method": "r²SCAN", "program": "dft", "energy_above_hull_meV_per_atom": 14, "magnetic_order": "none"}, "notes_on_the_results": {"notes": ["By Löwdin's projections, S's p orbital along the axis of Vzz holds 1.53 electrons, and the two across it 1.57 each on average. These counts move charge from anions to cations, so they compare only between sites with like neighbours, and to about 0.03 electron. So small an imbalance says little about the gradient.", "At Ba and Ta, a coarser mesh of k-points may change the gradient by up to a quarter, or by 0.04 × 10²¹ V/m² where it is small."]}, "run_times": {"this_property": ["r²SCAN single point with electric field gradients (10 atoms, 2,160 k-points): 13 s on 16 vCPUs (Intel Xeon).", "r²SCAN single point with electric field gradients (10 atoms, 891 k-points): 10 s on 4 vCPUs (AMD EPYC).", "r²SCAN single point (10 atoms, 441 k-points): 8 s on 4 vCPUs (AMD EPYC).", "Together these used 4.7 vCPU-minutes."]}}